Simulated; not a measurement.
{"reaction": "SnCl3(SH) → SnCl3 + SH", "what": "Loss of SH from trichloro(sulfanyl)tin as a radical, in the gas", "ligands": {"SH": "sulfanyl"}, "about": "Each species is calculated as one uncharged molecule in vacuum, in its lowest form found, whatever its form in a real solid, liquid or vapour. Molecules are chosen to fill series, and some have never been made.", "series": ["Loss of SH from MCl3(SH) as a radical, in the gas", "Loss of X from SnCl3X as a radical, in the gas", "Loss of SH from Sn(SH)Z3 as a radical, in the gas"], "method": {"program": "The DFT code, in Gaussian basis sets, with all electrons and scalar relativity (X2C).", "structures": "Shapes, conformers and spins were searched with the learned potential OrbMol-v2. The lowest few of each spin were then relaxed in PBE0-D3(BJ), which also gave the harmonic vibrations. That used x2c-TZVPPall on C and H, and the energies' basis on other atoms.", "energies": "Single points on those structures, each with a search for lower electronic states, in x2c-TZVPPall (quadruple zeta from K on) with added diffuse functions, and with no counterpoise correction. Open shells are unrestricted, and so is a singlet where that lowers it. Each species has the spin that is lowest in ωB97M-V, which is the main method. ωB97M(2) is a double hybrid.", "CCSD(T)": "On restricted Hartree–Fock orbitals, in x2c-TZVPPall, plus MP2's change on going to x2c-QZVPPall with added diffuse functions. Hf to Hg instead have cc-pwCVTZ-PP and cc-pwCVQZ-PP, with core potentials. The valence is correlated, with any shells just under it, and the rest is frozen. It isn't extrapolated to a complete basis.", "thermal_terms": "An ideal gas at 1 bar, of rigid rotors with PBE0-D3(BJ)'s unscaled harmonic vibrations. The entropy of modes under about 100 cm⁻¹ is damped by Grimme's formula. Only one conformer counts, so entropies and free energies of floppy molecules are rough. All the methods share these terms, and the spin–orbit shift.", "charges_and_bond_orders": "Intrinsic charges and spin populations come from the DFT code's own form of intrinsic atomic orbitals, and bond orders are Wiberg–Mayer indices in similar orbitals.", "spin_orbit_coupling": "Its shift is that of self-consistent two-component PBE0, in a triple-zeta basis with spin–orbit core potentials on heavy atoms. A light degenerate radical has its first-order lowering instead, and a free F, Cl or Br atom has its hydride's shift plus that lowering (an atom's from the DFT code's built-in PBE atom)."}, "check_against_measurements": "This reaction counts as unchecked, as the check had too few cases like it. On 36 measured main-group bond enthalpies (nearly all to H, halogens or alkyls, and none of them to Ga or In), ωB97M-V is off by a mean of 10 kJ/mol (3.1%), and passes the marks that were set beforehand.", "check_of_the_search": "Of 139 random reactions that were searched again, with 2.5 times the effort and other random starts, 0 of 263 species and 2 of 32 saddles came out over 4 kJ/mol lower. The largest fall in a barrier was 41 kJ/mol (13%). The reaction enthalpies moved by a mean of 0.1 kJ/mol (0.04%). That leaves out 1 whose repeat hadn't ended.", "products_less_reactants": {"enthalpy_at_298_K_kJ_per_mol": {"ωB97M-V": 280.8, "PBE0-D3(BJ)": 275.2, "r²SCAN-D4": 267.1, "ωB97M(2)": 287.0, "CCSD(T)": 281.6}, "agreement": "The 5 values agree on its sign. They span 20 kJ/mol, or 7% of ωB97M-V's.", "its_parts_kJ_per_mol": {"ωB97M-V electronic energy": 289.4, "spin–orbit shift": -2.3, "PBE0-D3(BJ) zero-point energy": -8.9, "heating to 298 K": 2.6}, "PBE0-D3(BJ)_entropy_at_298_K_J_per_mol_K": 143, "ωB97M-V_Gibbs_energy_at_1_bar_kJ_per_mol": {"298 K": 238, "500 K": 208, "700 K": 178}, "D3(BJ)_dispersion's_part_of_PBE0's_value_kJ_per_mol": 8.8}, "the_broken_bond_in_PBE0-D3(BJ)": {"ligand": "SH", "distances_Å": {"Sn–S": 2.366}, "bond_order": 0.94, "relaxed_force_constant_N_per_m": 213, "ligand's_intrinsic_charge_e": -0.18, "ligand's_Bader_charge_e": -0.34, "electronic_energy_to_part_the_unrelaxed_fragments_kJ_per_mol": 284, "their_relaxation_afterwards_kJ_per_mol": {"the rest": -2, "the ligand": 0}}, "ceilings_on_the_rate": {"method": "A rough ceiling, as no path was searched: the equilibrium constant, times the rate at which the two products would rejoin if every collision of hard spheres 5 Å across did so, and at most kT/h. A barrier to rejoining, a change of spin or the need to line up makes the real rate lower, perhaps by powers of ten. It's the forward rate alone, in the high-pressure limit, so a small molecule at a reactor's pressure can be far slower, and a surface far faster. The rates aren't checked against measurements, and an error of 10 kJ/mol changes one 8-fold at 300 °C. The methods share their entropies, whose error can be tenfold too, and isn't in the spread.", "200 °C": {"log10_of_the_rate_per_s": {"ωB97M-V": -13.6, "PBE0-D3(BJ)": -12.9, "r²SCAN-D4": -12.0, "ωB97M(2)": -14.3, "CCSD(T)": -13.6}, "spread_across_methods_in_powers_of_ten": 2.2, "in_ωB97M-V": {"set_by": "the products' parting", "ΔH_kJ_per_mol": 280, "log10_of_the_prefactor_of_exp(−ΔH/RT)_per_s": 17.4}}, "300 °C": {"log10_of_the_rate_per_s": {"ωB97M-V": -8.2, "PBE0-D3(BJ)": -7.6, "r²SCAN-D4": -6.9, "ωB97M(2)": -8.7, "CCSD(T)": -8.2}, "spread_across_methods_in_powers_of_ten": 1.8, "in_ωB97M-V": {"set_by": "the products' parting", "ΔH_kJ_per_mol": 279, "log10_of_the_prefactor_of_exp(−ΔH/RT)_per_s": 17.3}}, "400 °C": {"log10_of_the_rate_per_s": {"ωB97M-V": -4.4, "PBE0-D3(BJ)": -3.9, "r²SCAN-D4": -3.3, "ωB97M(2)": -4.9, "CCSD(T)": -4.4}, "spread_across_methods_in_powers_of_ten": 1.5, "in_ωB97M-V": {"set_by": "the products' parting", "ΔH_kJ_per_mol": 279, "log10_of_the_prefactor_of_exp(−ΔH/RT)_per_s": 17.2}}}, "species": [{"species": "SnCl3(SH)", "name": "trichloro(sulfanyl)tin", "formula": "HCl3SSn", "spin": "singlet", "starts_relaxed": {"by the learned potential": 24, "by DFT, until clearly higher": 4}, "in_PBE0-D3(BJ)": {"bonds_to_the_centre": [{"ligand": "Cl", "count": 3, "distances_Å": {"Sn–Cl": 2.303}, "bond_order": 0.83, "relaxed_force_constant_N_per_m": 237, "ligand's_intrinsic_charge_e": -0.35}, {"ligand": "SH", "count": 1, "distances_Å": {"Sn–S": 2.366}, "bond_order": 0.94, "relaxed_force_constant_N_per_m": 213, "ligand's_intrinsic_charge_e": -0.18}], "angles_degrees": {"Cl–Sn–Cl": [106, 109], "Cl–Sn–S": [108, 112, 113]}, "centre's_charge_e": {"intrinsic": 1.21, "Bader": 1.95}, "dipole_moment_D": 1.68, "highest_filled_level_eV": -8.49, "orbital_gap_eV": 5.61, "zero_point_energy_kJ_per_mol": 33.4, "entropy_at_298_K_J_per_mol_K": 400, "strongest_harmonic_infrared_bands_[cm⁻¹,km/mol]": [[116, 11], [125, 25], [392, 178], [735, 3], [2695, 8]], "atoms_Å": "Sn 0.000 0.000 0.000; Cl 1.968 0.535 1.070; Cl -1.177 1.935 -0.391; Cl -1.193 -1.311 1.471; S 0.359 -1.074 -2.078; H 1.003 -2.094 -1.482"}}, {"species": "SnCl3", "name": "tin trichloride", "formula": "Cl3Sn", "spin": "doublet", "⟨S²⟩_in_ωB97M-V": 0.755, "starts_relaxed": {"by the learned potential": 16, "by DFT, until clearly higher": 3}, "in_PBE0-D3(BJ)": {"bonds_to_the_centre": [{"ligand": "Cl", "count": 3, "distances_Å": {"Sn–Cl": 2.331}, "bond_order": 0.89, "relaxed_force_constant_N_per_m": 207, "ligand's_intrinsic_charge_e": -0.33}], "angles_degrees": {"Cl–Sn–Cl": [108]}, "centre's_charge_e": {"intrinsic": 1.0, "Bader": 1.58}, "centre's_intrinsic_spin_population": 0.59, "dipole_moment_D": 1.97, "highest_filled_level_eV": -7.72, "orbital_gap_eV": 2.65, "zero_point_energy_kJ_per_mol": 8.3, "entropy_at_298_K_J_per_mol_K": 348, "strongest_harmonic_infrared_bands_[cm⁻¹,km/mol]": [[118, 6], [345, 10], [366, 146]], "atoms_Å": "Sn 0.000 0.000 0.000; Cl -1.473 1.237 1.317; Cl 0.089 1.012 -2.099; Cl 2.119 0.175 0.958"}}, {"species": "SH", "name": "sulfanyl radical", "formula": "HS", "smiles": "[SH]", "spin": "doublet", "⟨S²⟩_in_ωB97M-V": 0.753}], "run_times": ["search over shapes, conformers and spins, with the learned potential OrbMol-v2, 3 runs (2 to 6 atoms): 11 to 27 s each on 4 vCPUs (AMD EPYC).", "PBE0-D3(BJ) relaxations and vibrations, in the DFT code, 3 runs (2 to 6 atoms): 5 to 397 s each on 4 vCPUs (AMD EPYC).", "single points in four functionals, with PBE0's charges and bond orders, in the DFT code, 3 runs (2 to 6 atoms): 8 to 64 s each on 4 vCPUs (AMD EPYC).", "PBE0 single points without and with spin–orbit coupling, in the DFT code, 3 runs (2 to 6 atoms): 4 to 43 s each on 4 vCPUs (AMD EPYC).", "CCSD(T) in a triple-zeta basis, and MP2 in a quadruple-zeta one, in the DFT code (6 atoms): 34 s on 16 vCPUs (AMD EPYC).", "CCSD(T) in a triple-zeta basis, and MP2 in a quadruple-zeta one, in the DFT code (4 atoms): 57 s on 8 vCPUs (AMD EPYC).", "CCSD(T) in a triple-zeta basis, and MP2 in a quadruple-zeta one, in the DFT code (2 atoms): 4 s on 4 vCPUs (AMD EPYC).", "PBE0-D3(BJ) single points of the two unrelaxed fragments, in the DFT code (4 atoms): 9 s on 4 vCPUs (AMD EPYC)."]}